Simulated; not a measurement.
{"formula": "Y2Co15Ni2", "space_group": "R-3m", "property": "plasma frequency and Fermi velocity", "method": {"name": "r²SCAN", "program": "The DFT code and BoltzTraP2 26.3.1", "known_error": "In our tests on 28 metals, its plasma frequencies missed the measured ones by 13% in the median and were mostly too high, most of all in the magnets Fe and FeSn, at 1.7 and 2.6 times the measured."}, "notes": ["BoltzTraP2 interpolated the bands from 2128 irreducible k-points. The sums over the Fermi surface are at 300 K, without spin–orbit coupling. The plasma frequency is Drude's, unscreened. All electrons are taken to have one mean free path λ, which isn't calculated. Correlations that make electrons heavier are left out.", "These are the figures of the magnetic order that is given, and can change much with that order.", "The remaining notes are on the crystal's structure and ground state.", "r²SCAN puts the magnetic metals Cr, Fe and Co too low in energy beside many of their compounds, so one that has been made can seem unstable, most of all where that element is among its competing phases.", "r²SCAN can give a metal moments that are too large, or that the real one lacks, and can choose the wrong order."], "structure": {"cell": {"a": 8.292, "c": 12.045}, "sites": [["Y", "6c", 0, 0, 0.3379], ["Co", "9d", 0.5, 0, 0.5], ["Co", "18f", 0.2863, 0, 0], ["Co", "18h", 0.1664, 0.8336, 0.1773], ["Ni", "6c", 0, 0, 0.0988]], "relaxed_in": "r²SCAN", "starting_structure": "a calculated one from the Alexandria database"}, "values": {"plasma_frequency_eV": 3.56, "rms_fermi_velocity_1e5_m_per_s": 2.71, "resistivity_times_mean_free_path_1e-16_ohm_m2": 16.0, "lowest_plasma_frequency_eV": 3.5, "highest_plasma_frequency_eV": 3.68, "resistivity_times_mean_free_path_along_best_axis_1e-16_ohm_m2": 14.8, "resistivity_times_mean_free_path_along_worst_axis_1e-16_ohm_m2": 16.6, "spin_polarisation_of_current_percent": 77}, "ground_state": {"method": "r²SCAN", "program": "dft", "energy_above_hull_meV_per_atom": 24, "magnetic_order": "ferromagnetic"}, "notes_on_the_results": {"notes": ["The plasma frequency is 3.50 eV in the ab plane and 3.68 along c, with a root mean square of 3.56.", "The resistivity times λ is 16.6 × 10⁻¹⁶ Ω m² in the ab plane and 14.8 along c, with a harmonic mean of 16.0.", "The mean plasma frequency is 3.35 eV for the majority spin and 1.20 eV for the minority spin, which add in squares. In these sums the two spins have 0.14 and 0.69 states per eV and atom, with root-mean-square velocities of 6.11 and 1.00 × 10⁵ m/s. With one relaxation time, the current's spin polarisation is 77%, in favour of the majority spin."]}, "run_times": {"this_property": ["r²SCAN single point with band energies, 25 runs (19 atoms, 400 k-points, spin-polarised): from 66 s (bands at 50 k-points) to 2.8 min (bands at 212 k-points) on 16 vCPUs (Intel Xeon), summing to 48 min.", "BoltzTraP2, band interpolation and Boltzmann transport, 5 runs (19 atoms): from 9 s (23 bands, 50 irreducible k-points) to 44 s (24 bands, 2,128 irreducible k-points) on 4 vCPUs (Intel Xeon), summing to 1.7 min.", "Together these used 13 vCPU-hours."]}}